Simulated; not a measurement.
{"formula": "Cs2Ga6Ge3S14", "space_group": "P-3m1", "property": "relaxed structure and formation energy", "method": {"name": "r²SCAN+rVV10", "program": "dft"}, "notes": ["A learned potential took the relaxation's first steps, and DFT finished it. No distortion of lower symmetry was looked for, except any that an order of spins or orbitals brings, so the crystal may be unstable against one.", "The hull is built from a list of measured and predicted phases of these elements, in the same method. Most of those were relaxed by a learned potential and then loosely by DFT, which in a few left the potential's cell as it was.", "A label such as Ge1 counts that element's sites, in the structure's order.", "Our list of phases has no other structure of this formula, so none was compared.", "The gap in r²SCAN+rVV10 is typically 20 to 30% too narrow, by our tests."], "values": {"formation_energy_eV_per_atom": -0.871, "energy_above_hull_meV_per_atom": 0, "cohesive_energy_eV_per_atom": 3.87, "band_gap_eV": 1.79, "gap_is_direct": false, "least_direct_gap_eV": 2.35, "density_g_per_cm3": 3.66, "volume_Å3_per_atom": 24.49, "magnetic_order": "none", "dimensions_of_bonding": 3, "is_polar": false, "nearest_neighbours_Å": {"Ge–S": 2.22, "Ga–S": 2.28, "Cs–S": 3.66}, "neighbours": {"Cs": "12 S (6 at 3.66, 3 at 3.89 and 3 at 3.93 Å) [CsS₁₂ anticuboctahedron]", "Ga": "4 S (3 at 2.28 and 1 at 2.33 Å) [GaS₄ tetrahedron, angles 105 to 113°]", "Ge1": "6 S at 2.75 Å [GeS₆ octahedron, angles 85 to 95°]", "Ge2": "3 S at 2.22 Å and 1 Ge at 2.40 Å [GeS₃, with angles of 114°]", "S1": "3 Ga at 2.33 Å", "S2": "2 Ga at 2.28 Å (103° apart), 1 Ge at 2.75 Å and 1 Cs at 3.89 Å", "S3": "1 Ge at 2.22 Å, 1 Ga at 2.28 Å (Ge–S–Ga 102°) and 3 Cs (2 at 3.66 and 1 at 3.93 Å)"}, "shortest_distances_of_other_pairs_Å": {"Ga–Ge": 3.29, "Ga–Ga": 3.56}, "lowest_mixture_of_other_formulas": [{"formula": "CsGaGeS4", "space_group": "P2_1", "share_of_atoms": 0.56, "formation_energy_eV_per_atom": -0.948, "structure_is_by_analogy": true}, {"formula": "Ga2S3", "space_group": "Cc", "share_of_atoms": 0.4, "formation_energy_eV_per_atom": -0.816, "structure_is_from": "the Materials Project"}, {"formula": "Ge", "share_of_atoms": 0.04}], "energy_above_that_mixture_meV_per_atom": -13}, "structure": {"cell": {"a": 7.322, "c": 13.188}, "sites": [["Cs", "2d", "1/3", "2/3", 0.3791], ["Ga", "6i", 0.1619, 0.8381, 0.8047], ["Ge", "1a", 0, 0, 0], ["Ge", "2c", 0, 0, 0.4089], ["S", "2d", "1/3", "2/3", 0.8678], ["S", "6i", 0.1698, 0.8302, 0.1296], ["S", "6i", 0.1696, 0.8304, 0.6323]], "relaxed_in": "r²SCAN+rVV10", "before_relaxation": {"source": "a guess, made by putting other elements into another crystal's structure, and relaxing or resizing it with learned potentials", "space_group": "P-3m1", "cell": {"a": 7.368, "c": 13.43}, "sites": [["Cs", "2d", "1/3", "2/3", 0.3742], ["Ga", "6i", 0.1611, 0.8389, 0.8026], ["Ge", "1a", 0, 0, 0], ["Ge", "2c", 0, 0, 0.4093], ["S", "2d", "1/3", "2/3", 0.8632], ["S", "6i", 0.1677, 0.8323, 0.1309], ["S", "6i", 0.1683, 0.8317, 0.6333]]}}, "notes_on_the_results": {"notes": ["Through its 4 S, Ga shares an edge with 1 Ge, and corners with 4 Ga (Ga–S–Ga 103 to 108°) and 1 Ge. Through its 6 S, Ge1 shares edges with 6 Ga. Through its 3 S, Ge2 shares corners with 3 Ga. That count leaves out Cs.", "The formation energy is relative to bcc Cs, α-Ga, diamond Ge and orthorhombic S₈.", "The relaxed crystal is itself among the listed phases, one built by analogy with a form of Cs₂Ga₆Ge₃Te₁₄.", "No moments survive from a start with parallel spins.", "The band gap is indirect, from K to a point near k = (0, 0, 0.25). The least direct gap lies at A. Here k is in the reciprocal axes of the conventional cell."], "on_the_method": {"known_error": "On compounds with a large volume per atom in our tests, it missed measured formation enthalpies by 0.06 eV per atom and volumes by 1.7% on average. Its competing phases and elements may have used any of our builds. Put on one zero, their energies agreed within 0.13 meV per atom in nine of ten, but about one magnetic run in fifty ended in another state."}}, "run_times": {"relaxation_and_ground_state": ["The learned potential PET-MAD, first guess at the structure, which DFT may not use (25 atoms): 9 s on 4 vCPUs (Intel Xeon).", "r²SCAN+rVV10 single point (25 atoms, 18 k-points, spin-polarised): 38 s on 4 vCPUs (Intel Xeon).", "r²SCAN+rVV10 relaxation, 2 runs (25 atoms): 11 s (75 k-points, 2 steps) and 17 s (18 k-points, 7 steps) on 16 vCPUs.", "r²SCAN+rVV10 single point with band energies, 2 runs (25 atoms, 36 k-points): 9 s (bands at 17 k-points) and 14 s (bands at 26 k-points) on 16 vCPUs.", "Together these used 17 vCPU-minutes."]}}